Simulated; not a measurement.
{"material": "amorphous La₆₄Ti₃₆ oxide", "family": "amorphous high-κ oxides", "design": {"base": "La", "second": "Ti", "second_percent": 36, "third": null, "third_percent": 0, "fourth": null, "fourth_percent": 0, "nitrogen": 0}, "nominal_atomic_percent": {"La": 23.88, "O": 62.69, "Ti": 13.43}, "method": "One cell of this glass, which learned potentials quenched from the melt and DFT then relaxed. One cell's values scatter about the glass's. Springs kept the hot anions from pairing. So fast a quench leaves more disorder than a real glass has, and the composition may really crystallise or unmix. VASP then calculated the cells in r²SCAN+rVV10 at one k-point, without spin. A learned potential proposes how the ions follow a strain or a field, and directions in which it slides are pinned. That can leave one cell's modulus a fifth too high. The moduli are Voigt's averages, an upper bound. Neighbours are counted within 1.32 times the cation's usual distance to its three nearest anions, and their means are over the cations. The mean bond length averages each kind of bond's median. The formation energy is from the elements' crystals and molecules, with no correction. The electrons' responses are plain r²SCAN's. The spectrum is of independent electrons on a finer mesh, with the empty bands raised by HSE06's shift. Tauc's line is fitted where α is 30,000 to 200,000 per cm, and no gap is given where it ends well below the cells' lowest transitions. The index is at 633 nm, from ε∞ in a finite field, with that spectrum's dispersion.", "check_against_measurements": {"summary": "Against measurements on dense films and bulk glasses of oxides and oxynitrides, this method's mean error, and its root-mean-square error in a change, were: density 1% low and 5% (45 cases); Young's modulus 18% low and 21% (29 cases); index 1% high and 3% (34 cases); dielectric constant κ 3% low and 37% (76 cases); Tauc gap 13% low and 23% (31 cases, and 1 with no value). Over amorphous materials of all sorts, they were 1% high and 2% for 50 bond lengths, and 1% high and 13% for 53 coordination numbers. No formation energy or thermal conductivity was compared.", "properties": {"density": {"bar": "met", "least_change_taken_as_resolved": "12%"}, "Young's modulus": {"bar": "missed, with an error in a change of 21% (23% among films), against a bar of 11% and 64% for predicting no change", "least_change_taken_as_resolved": "26%"}, "refractive index": {"bar": "missed, with an error in a change of 4.1% among films, against a bar of 3.5% and 19% for predicting no change", "least_change_taken_as_resolved": "7%"}, "dielectric constant κ": {"bar": "missed, with an error in a change of 37% (45% among films), against a bar of 15% and 90% for predicting no change", "least_change_taken_as_resolved": "57%"}, "Tauc gap": {"bar": "missed, with an error in a change of 23%, against a bar of 9% and 39% for predicting no change", "least_change_taken_as_resolved": "26%"}, "mean bond length": {"bar": "missed, with an error in a change of 2.7% among films, against a bar of 2% and 22% for predicting no change", "least_change_taken_as_resolved": "4%"}, "mean coordination number": {"bar": "missed, with an error in a change of 13% (15% among films), against a bar of 10% and 69% for predicting no change", "least_change_taken_as_resolved": "17%"}}}, "known_limit": "In the comparison with measurements, five of nine films with much La or Zr had a calculated κ of 1.6 to 1.8 times the measured one, though two of LaLuO₃ had a third too little. So a rise in κ that comes from adding either may not be real.", "atoms_in_the_cell": {"La": 24, "O": 62, "Ti": 13}, "density_g_per_cm3": 5.733, "youngs_modulus_gpa": 110.754, "mean_coordination": 6.568, "mean_bond_length_angstrom": 2.346, "formation_energy_ev_per_atom": -3.666, "bulk_modulus_gpa": 106.964, "shear_modulus_gpa": 41.718, "failures": [], "structure_from_the_learned_potential": {"cubic_cell_side_angstrom": 11.296, "positions_angstrom": {"La": [[0.342, 10.02, 6.782], [0.669, 6.654, 2.244], [8.882, 8.582, 1.225], [6.429, 6.401, 10.356], [9.682, 11.285, 9.86], [2.941, 8.516, 4.459], [6.451, 10.041, 4.753], [9.052, 6.996, 4.849], [9.034, 4.716, 7.64], [1.512, 10.917, 2.023], [3.425, 0.822, 5.683], [8.34, 0.954, 2.139], [3.249, 4.56, 4.444], [1.373, 6.236, 6.776], [3.86, 9.161, 8.236], [3.882, 1.075, 10.341], [0.824, 2.454, 7.96], [5.84, 6.166, 6.481], [5.218, 4.133, 1.583], [6.736, 3.05, 4.837], [10.458, 3.234, 4.181], [4.225, 8.711, 0.717], [2.851, 5.348, 10.279], [7.07, 2.986, 10.093]], "O": [[3.781, 6.622, 5.567], [5.701, 1.179, 5.858], [2.731, 4.83, 1.825], [7.987, 4.963, 5.606], [7.897, 2.234, 7.274], [7.835, 6.685, 2.548], [1.75, 0.461, 7.223], [8.198, 3.486, 2.785], [9.473, 6.655, 9.473], [9.001, 1.901, 11.274], [10.466, 7.428, 6.86], [4.564, 2.611, 3.36], [10.396, 8.282, 3.134], [11.018, 9.774, 0.292], [6.818, 7.653, 4.785], [5.316, 6.557, 1.387], [5.528, 5.338, 3.778], [2.662, 3.142, 6.484], [4.355, 9.766, 5.85], [4.957, 4.515, 10.646], [10.949, 3.897, 6.395], [6.747, 8.532, 0.182], [1.438, 6.347, 4.378], [9.577, 10.197, 5.557], [8.393, 9.946, 3.098], [10.236, 0.722, 7.596], [5.004, 8.552, 3.123], [7.008, 4.904, 8.652], [9.907, 6.078, 0.803], [0.644, 5.345, 8.883], [3.292, 0.112, 3.495], [5.1, 10.109, 10.16], [8.152, 10.691, 0.336], [7.478, 4.72, 0.533], [2.802, 3.026, 9.186], [2.258, 9.695, 10.094], [3.615, 5.365, 8.019], [8.165, 9.266, 9.249], [0.873, 7.095, 10.894], [7.899, 7.288, 7.325], [0.695, 4.352, 0.115], [4.274, 7.359, 9.925], [9.815, 4.017, 9.933], [2.161, 8.598, 2.045], [2.511, 1.982, 1.127], [0.187, 1.579, 10.245], [3.804, 11.04, 1.035], [1.464, 3.166, 3.572], [10.845, 9.217, 8.945], [7.084, 0.558, 9.44], [6.146, 0.365, 2.98], [10.081, 5.346, 3.338], [7.416, 10.914, 6.919], [10.953, 2.752, 1.725], [2.009, 8.399, 7.034], [5.092, 4.0, 6.199], [4.504, 0.147, 8.017], [5.456, 1.893, 0.688], [8.739, 1.498, 4.768], [0.817, 9.998, 4.416], [10.546, 0.186, 2.778], [5.347, 2.48, 8.55]], "Ti": [[1.566, 3.339, 1.745], [6.122, 0.909, 7.687], [9.246, 7.971, 8.264], [10.604, 2.809, 11.199], [0.701, 8.867, 10.366], [8.67, 5.131, 1.933], [10.235, 10.044, 3.855], [3.979, 3.622, 7.742], [5.983, 6.969, 3.084], [10.866, 5.601, 10.359], [6.9, 10.077, 10.351], [4.578, 0.964, 2.323], [8.763, 0.774, 6.476]]}}, "structure_relaxed_by_dft": {"cubic_cell_side_angstrom": 11.274, "positions_angstrom": {"La": [[0.333, 10.009, 6.777], [0.684, 6.648, 2.216], [8.868, 8.574, 1.228], [6.413, 6.396, 10.316], [9.679, 11.247, 9.861], [2.941, 8.514, 4.462], [6.45, 10.032, 4.749], [9.049, 6.986, 4.828], [9.027, 4.728, 7.618], [1.51, 10.913, 2.031], [3.42, 0.843, 5.657], [8.336, 0.971, 2.134], [3.24, 4.537, 4.426], [1.378, 6.195, 6.746], [3.826, 9.137, 8.227], [3.87, 1.063, 10.325], [0.803, 2.465, 7.949], [5.833, 6.13, 6.456], [5.232, 4.144, 1.582], [6.728, 3.027, 4.81], [10.434, 3.238, 4.183], [4.223, 8.696, 0.722], [2.845, 5.323, 10.258], [7.063, 2.979, 10.052]], "O": [[3.765, 6.61, 5.56], [5.698, 1.153, 5.852], [2.724, 4.805, 1.819], [7.979, 4.95, 5.572], [7.874, 2.233, 7.279], [7.821, 6.677, 2.52], [1.722, 0.496, 7.155], [8.135, 3.48, 2.763], [9.434, 6.613, 9.455], [8.982, 1.899, 11.245], [10.413, 7.355, 6.847], [4.547, 2.613, 3.363], [10.392, 8.267, 3.129], [10.997, 9.761, 0.298], [6.816, 7.644, 4.77], [5.301, 6.551, 1.381], [5.52, 5.338, 3.779], [2.631, 3.171, 6.474], [4.368, 9.729, 5.858], [4.949, 4.478, 10.617], [10.921, 3.896, 6.378], [6.743, 8.512, 0.181], [1.429, 6.303, 4.352], [9.554, 10.15, 5.555], [8.372, 9.915, 3.101], [10.216, 0.713, 7.607], [5.008, 8.558, 3.112], [6.98, 4.9, 8.608], [9.89, 6.082, 0.784], [0.66, 5.333, 8.862], [3.307, 0.102, 3.495], [5.089, 10.087, 10.148], [8.124, 10.684, 0.352], [7.47, 4.723, 0.507], [2.789, 3.013, 9.172], [2.25, 9.736, 10.083], [3.618, 5.357, 8.004], [8.179, 9.254, 9.261], [0.89, 7.09, 10.864], [7.83, 7.301, 7.35], [0.683, 4.359, 0.132], [4.269, 7.349, 9.881], [9.831, 3.982, 9.875], [2.156, 8.586, 2.039], [2.473, 1.953, 1.108], [0.194, 1.56, 10.229], [3.827, 11.025, 1.047], [1.455, 3.112, 3.575], [10.836, 9.181, 8.931], [7.058, 0.549, 9.422], [6.166, 0.412, 3.018], [10.055, 5.333, 3.31], [7.407, 10.889, 6.919], [10.908, 2.763, 1.732], [1.991, 8.376, 7.009], [5.07, 3.963, 6.174], [4.481, 0.138, 8.017], [5.468, 1.888, 0.714], [8.738, 1.492, 4.768], [0.821, 10.007, 4.411], [10.523, 0.188, 2.76], [5.328, 2.465, 8.532]], "Ti": [[1.551, 3.318, 1.747], [6.099, 0.899, 7.684], [9.216, 7.947, 8.252], [10.583, 2.796, 11.171], [0.713, 8.867, 10.354], [8.66, 5.127, 1.915], [10.211, 10.025, 3.849], [3.958, 3.614, 7.727], [5.979, 6.971, 3.085], [10.846, 5.59, 10.33], [6.891, 10.066, 10.344], [4.601, 0.971, 2.325], [8.742, 0.783, 6.489]]}}, "run_times": ["melt and quench on the learned potential PET-MAD-S 1.6, 6 runs (99 to 102 atoms): 5,185 to 8,917 s each on 4 vCPUs (Intel Xeon).", "r²SCAN+rVV10 relaxation in VASP, 6 runs (99 to 102 atoms): 559 to 1,352 s each on 16 vCPUs (AMD EPYC).", "r²SCAN response to a field in VASP, 4 runs (99 to 102 atoms): 1,730 to 3,214 s each on 16 vCPUs (AMD EPYC, Intel Xeon).", "r²SCAN+rVV10 force constants in VASP, 4 runs (99 to 102 atoms): 778 to 1,743 s each on 16 vCPUs (AMD EPYC, Intel Xeon).", "r²SCAN+rVV10 elastic constants in VASP, 6 runs (99 to 102 atoms): 1,292 to 4,416 s each on 16 vCPUs (AMD EPYC, Intel Xeon).", "HSE06 levels in VASP, 4 runs (99 to 102 atoms): 370 to 573 s each on 16 vCPUs (AMD EPYC, Intel Xeon).", "r²SCAN optical spectrum in VASP, 4 runs (99 to 102 atoms): 995 to 2,092 s each on 16 vCPUs (AMD EPYC, Intel Xeon).", "r²SCAN response to a field in VASP (again, by damped steps, as the Born charges had missed their sum rule) (102 atoms): 2,211 s on 16 vCPUs (AMD EPYC)."]}